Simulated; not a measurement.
{"formula": "Hf2AgZn6", "space_group": "P6/mmm", "property": "electric field gradients and quadrupole couplings", "method": {"name": "r²SCAN", "program": "dft", "known_error": "In our tests on 74 crystals, 83 quadrupole couplings of various elements lay typically 10% from the measured ones, and within 25% four times in five, though small ones can be far off."}, "notes": ["The gradients are for atoms at rest. Vzz is the tensor's principal value of largest size. A coupling is the size of eQVzz/h, for the isotope's tabulated quadrupole moment Q (Stone, IAEA, INDC(NDS)-0833, 2021).", "Spin–orbit coupling is left out, which can move the gradients at and beside Hf. In our tests it moved some heavy elements' by next to nothing, and Bi's in Bi₂Se₃ by over half."], "caution": "Some of these results are doubtful; see the notes after them.", "values": {"sites": {"Hf": {"Vzz_1e21_V_per_m2": -17.2, "asymmetry": 0.0, "isotope": "177Hf", "quadrupole_coupling_size_MHz": 1401, "highest_NQR_line_MHz": 300}, "Ag": {"Vzz_1e21_V_per_m2": -3.28, "asymmetry": 0.0}, "Zn": {"Vzz_1e21_V_per_m2": -6.79, "asymmetry": 0.37, "Vzz_axis": "at right angles to c", "isotope": "67Zn", "quadrupole_coupling_size_MHz": 20.0, "highest_NQR_line_MHz": 5.86}}}, "structure": {"cell": {"a": 7.499, "c": 2.991}, "sites": [["Hf", "2c", "1/3", "2/3", 0], ["Ag", "1a", 0, 0, 0], ["Zn", "6k", 0.3314, 0, 0.5]], "relaxed_in": "r²SCAN", "starting_structure": "a calculated one from the Alexandria database"}, "ground_state": {"method": "r²SCAN", "program": "dft", "energy_above_hull_meV_per_atom": 43, "magnetic_order": "none"}, "notes_on_the_results": {"notes": ["At Hf and Ag, a coarser mesh of k-points may change the gradient by up to a quarter, or by 0.04 × 10²¹ V/m² where it is small."]}, "run_times": {"this_property": ["r²SCAN single point with electric field gradients (9 atoms, 3,267 k-points): 14 s on 16 vCPUs (AMD EPYC).", "r²SCAN single point with electric field gradients (9 atoms, 1,701 k-points): 29 s on 4 vCPUs (AMD EPYC).", "Together these used 5.7 vCPU-minutes."]}}